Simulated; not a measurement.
{"formula": "CoAuS2", "space_group": "P2/c", "property": "effective masses", "method": {"name": "r²SCAN without spin–orbit coupling or phonons, as the bare bands' conductivity masses, averaged over each edge's carriers at 300 K", "program": "The DFT code and BoltzTraP2 26.3.1", "known_error": "We have no test on the edges of a gap that may lie between d levels, whose masses depend strongly on the functional."}, "notes": ["A carrier's mass is the harmonic mean over directions.", "The distance to the next band is the least at one k-point, among the states within 0.1 eV of the edge.", "Spin–orbit coupling on its heavy atoms can change the masses markedly.", "Coordinates of k are in the reciprocal axes of the conventional cell."], "caution": "Some of these results are doubtful; see the notes after them.", "structure": {"cell": {"a": 6.783, "b": 3.361, "c": 5.881, "beta": 97.93}, "sites": [["Co", "2e", 0, 0.249, 0.25], ["Au", "2b", 0.5, 0.5, 0], ["S", "4g", 0.1702, 0.2685, 0.9467]], "relaxed_in": "r²SCAN", "starting_structure": "a calculated one from the Alexandria database"}, "values": {"electron_mass_mₑ": 0.21, "electron_masses_by_direction_mₑ": {"at 22° from [10−1]": 0.1, "at 14° from [101]": 0.43, "along b": 0.48}, "electron_density_of_states_mass_mₑ": 0.25, "effective_density_of_conduction_states_at_300_K_per_cm3": 3.2e+18, "conduction_bottom_at": "zone-boundary point k = (0, 0.5, 0)", "distance_to_the_next_conduction_band_eV": 0.26, "hole_mass_mₑ": 0.32, "hole_masses_by_direction_mₑ": {"at 19° from c": 0.12, "at 19° from the normal to the bc plane": 1.4, "along b": 5.0}, "hole_density_of_states_mass_mₑ": 1.4, "effective_density_of_valence_states_at_300_K_per_cm3": 4.3e+19, "valence_top_at": "zone-boundary point k = (0, 0.5, 0)", "distance_to_the_next_valence_band_eV": 0.72}, "ground_state": {"method": "r²SCAN", "program": "dft", "energy_above_hull_meV_per_atom": 68, "magnetic_order": "none"}, "notes_on_the_results": {"notes": ["HSE06 puts the valence top near k = (0, 0.33, 0), so the holes' masses may differ from these.", "The gap of these bands, 0.17 eV, is well under HSE06's with spin–orbit coupling, 0.67, but HSE06 can overstate the gaps of such compounds, so either may be the nearer.", "The remaining notes are on the crystal's structure and ground state.", "The crystal lies 68 meV per atom above another structure of this formula, one from OQMD in space group R-3m.", "In r²SCAN, a gap as narrow as this crystal's is often half the real one, or less."]}, "run_times": {"this_property": ["r²SCAN single point with band energies, 2 runs (8 atoms, 180 k-points): 17 s (bands at 1 k-point) and 23 s (bands at 109 k-points) on 4 vCPUs (Intel Xeon).", "r²SCAN single point with band energies, 4 runs (8 atoms, 180 k-points): from 11 s (bands at 320 k-points) to 21 s (bands at 303 k-points) on 16 vCPUs (Intel Xeon), summing to 61 s.", "BoltzTraP2, band interpolation and Boltzmann transport (8 atoms, 4 bands, 645 irreducible k-points): 9 s on 4 vCPUs (AMD EPYC).", "Together these used 20 vCPU-minutes."]}}